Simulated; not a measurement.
{"property": "capture of carriers at a defect's level", "host": "rock-salt MgO", "formula": "MgO", "space_group": "Fm-3m", "defect": "an interstitial H", "symbol": "H_i", "level": "(+1/0)", "series": ["Capture at the levels of H_i in rock-salt MgO", "Capture at the (+1/0) level of H_i in rock-salt MgO, alone and with a neighbouring defect", "Capture at the (+1/0) level of interstitials in rock-salt MgO", "Capture at the (+1/0) level of interstitial H, in several hosts"], "method": "Every value is calculated by DFT, and not measured, in our plane-wave PAW DFT code. Each is under its method's name: the screened hybrid HSE06; DD-r²SCAN, which is r²SCAN with a share of 1/ε∞ = 0.333 of unscreened exact exchange; the middle-range hybrid HISS; or plain r²SCAN, whose gap is too narrow. The cell has 160 sites, on r²SCAN's lattice, with one mean-value k-point and smooth cutoffs centred on 510 eV (HSE06 and HISS) and 540 eV (DD-r²SCAN and r²SCAN). Each charge's start came from a search of many sites, shapes and spins in r²SCAN and HSE06, on an earlier build. HSE06 relaxed those starts. To find two states that a downhill path joins, one charge's structure is then given the other charge and relaxed. Each method relaxed both states at those spins, and followed each along the line through the minima, with closed shells kept unpolarised. Lower electronic states were searched for at both minima's structures, and not at the other points. The points take a looser SCF tolerance than the default, which moved a test's energy by under 0.2 meV. Where the carrier leaves its orbital on the defect, the difference of the two curves is extended as a straight line. Levels have Kumagai and Oba's correction (Phys. Rev. B 89, 195205), and count from that method's own band edges. The ions beyond the cell are added, as a second vibration that a point charge displaces, to the relaxation energies, Huang–Rhys factors, light, barriers and cross-sections. Cross-sections follow Alkauskas, Yan and Van de Walle (Phys. Rev. B 90, 075202), on each method's anharmonic curves. All take HSE06's electron–phonon coupling with the bands within 26 meV of the edge, uncorrected for the cell's charge, and a point charge's Sommerfeld factor at HSE06's harmonic mean mass. That analysis is by our own code. There is no spin–orbit coupling, dispersion term, vibrational entropy or narrowing of the gap by vibrations.", "lab_check": {"result": "This kind missed most of the marks that were set before it was compared with measurements. Only its levels passed. The figures are HSE06's, mostly for Si, Ge and GaN, and no gate oxide or silicon nitride was checked.", "levels": "Passed in HSE06 and DD-r²SCAN, and missed in the other two. 55 of 57 were found, and missed by 0.13 eV on average (10% of the gap), and by up to 0.67. DD-r²SCAN's missed by 0.13, HISS's by 0.18 and r²SCAN's by 0.28. Differences within a host missed by 0.14 eV, which is 90% of their mean size, though those over 0.2 eV had the right sign in 93% of pairs. The only three in oxides (Ga₂O₃ and ZnO) were all about 0.4 eV too shallow (34 to 71% of their depth). HSE06's gaps of GaN and AlN are 8% too narrow, and the other hybrids' 5 to 16% too wide. Oxides' gaps may be further off.", "relaxation_energies": "Missed. 20 were too large by 0.17 eV on average (53% of the measured mean), as an offset and not a factor, and the other hybrids' were larger still. In GaN about 0.07 eV of that comes from how the measured ones are defined. Changes within a host were good to 28%, and those over 0.1 eV had the right sign in 96% of pairs. Ten phonon energies were 37% too low, largely as they leave out the ions beyond the cell.", "light": "Missed. All 16 energies were too low, by 0.45 eV on average (17%; DD-r²SCAN's missed by 12% and HISS's by 11%) and by up to 1.3 in ZnO, though changes over 0.2 eV within a host all had the right sign. Ten widths in GaN were within 11% on average, but their order was unreliable.", "cross_sections": "Missed badly. 30 of 44 got a value. The 16 that release under three times their relaxation energy were off by a median factor of 10, and by up to 10⁵. The other 14 were off by a median factor of about 6,000, and by up to 10¹⁰ or more, nearly all too low, as were all 7 at attractive centres.", "barriers": "Missed. The cross-sections' own had a value for only 11, which missed by 0.02 eV on average, or as much as their size. Of the 16 classical barriers on the curves, 8 were under 0.1 eV, and the rest were 0.12 to 2.3 eV. So a high barrier or a small cross-section here doesn't show that the real capture is slow."}, "known_error": "A random sample, of 69 levels of 25 defects, was repeated in HSE06 in a cell about twice as large, at one k-point. In gaps over 2 eV the levels moved by 0.3% of the gap on average, the relaxation energies by 1.5% of their mean and the barriers by 5% of theirs. In narrower gaps those were 1.3%, 7% and 27%, the last mostly in a few cases. Cross-sections typically moved under twofold, but at worst by over 10⁵ (in Ge). By the later, fuller set of those repeats, about one in nine distances between the minima, and one in seven Huang–Rhys factors, moved by 10% or more. Searching 26 crossings in all coordinates changed their barriers by about 20% of their mean, and lowered 5 by over 0.1 eV. In a small cell, VASP's HSE06 repeated 172 sums of the two relaxation energies to 0.3% of their mean in the wider gaps, and to 0.5% in the narrower. In one more it ended in another electronic state, and was 55% higher. A barrier that rests on an extended curve is rough. Searching 61 defects again, with three times the random moves, found a lower state at 7 of their 183 stable charges (4%).", "definitions": "Q is the mass-weighted distance along the straight line from the higher charge's minimum (x = 0) to the lower's (x = 1). A charge's relaxation energy is its energy at the other's structure above its own minimum. Its phonon energy is from the cell's curvature along Q about that minimum, and its Huang–Rhys factor counts the phonons in its relaxation. A barrier on the curves is the least classical energy at which the two states meet, with the carrier at its band's edge. Tunnelling or a crossing off the line can make a real activation energy far lower, and a repulsive centre's field adds to it. Marcus's is (released − λ)²/4λ, for the mean relaxation energy λ, where the two are within twofold. A capture is inverted if it releases more than the final charge's relaxation energy. Light's energies are vertical ones, between the level and that band's edge. They're given where they lie in the gap and both charges keep the carrier on the defect, and don't show that it glows. A width is at half height, for a Gaussian. It takes one vibration along the line for all those in the cell, and so is narrower than they would give wherever soft and stiff ones both take part. A cross-section is for direct capture by many phonons alone, into one final structure, and is the coefficient over √(3kT/m), with the density-of-states mass. It leaves out capture through excited or hydrogen-like states, other vibrations, Auger capture and light, so a real one can be far larger. The carrier is taken to be in its band, though many oxides trap holes by themselves. A host's atom between the sites, with an empty site beside it, has sometimes just swung aside by about 1 Å, with its bonds whole. A small v is a vacancy.", "notes_with_values_in_HSE06_unless_they_name_another_method": ["Some of these results are doubtful; see the notes after them."], "band_gap_eV": {"HSE06": 6.54, "DD-r²SCAN": 8.62, "HISS": 7.81, "r²SCAN": 5.69}, "level_above_valence_band_eV": {"HSE06": 5.52, "DD-r²SCAN": 6.65, "HISS": 6.3, "r²SCAN": 4.54}, "distance_between_the_minima_u½Å": {"HSE06": 2.28, "DD-r²SCAN": 2.28, "HISS": 2.27, "r²SCAN": 2.29}, "longest_move_of_an_atom_Å": {"HSE06": 0.86, "DD-r²SCAN": 0.88, "HISS": 0.86, "r²SCAN": 0.86}, "part_of_each_relaxation_energy_from_ions_beyond_the_cell_eV": 0.42, "states": [{"charge": 1, "net_spin_μB": 0, "structure_in_HSE06": "One H lies between the sites, with 1 O at 0.97 Å.", "relaxation_energy_eV": {"HSE06": 3.93, "DD-r²SCAN": 4.32, "HISS": 4.41, "r²SCAN": 3.55}, "phonon_energy_meV": {"HSE06": 210, "DD-r²SCAN": 222, "HISS": 222, "r²SCAN": 205}, "Huang_Rhys_factor": {"HSE06": 21.0, "DD-r²SCAN": 22.0, "HISS": 23.0, "r²SCAN": 20.0}}, {"charge": 0, "net_spin_μB": 1, "structure_in_HSE06": "One H lies between the sites, with 4 Mg at 1.87 Å and 4 O at 1.93 Å.", "relaxation_is_a_rough_one_from_an_extended_curve_in": "HSE06, DD-r²SCAN, HISS and r²SCAN", "relaxation_energy_eV": {"HSE06": 2.54, "DD-r²SCAN": 3.25, "HISS": 3.28, "r²SCAN": 2.56}, "phonon_energy_meV": {"HSE06": 66, "DD-r²SCAN": 66, "HISS": 67, "r²SCAN": 66}, "Huang_Rhys_factor": {"HSE06": 37.0, "DD-r²SCAN": 47.0, "HISS": 47.0, "r²SCAN": 37.0}}], "electron_capture": {"reaction": "H_i(+1) + e⁻ → H_i(0)", "centre": "attractive", "energy_released_eV": {"HSE06": 1.02, "DD-r²SCAN": 1.98, "HISS": 1.51, "r²SCAN": 1.15}, "barrier_rests_on_an_extended_curve_in": "HSE06, DD-r²SCAN, HISS and r²SCAN", "Marcus's_barrier_eV": {"HSE06": 0.38, "DD-r²SCAN": 0.22, "HISS": 0.35, "r²SCAN": 0.3}, "absorbed_light_that_frees_the_carrier_eV": {"HSE06": 4.95, "DD-r²SCAN": 6.3, "HISS": 5.93, "r²SCAN": 4.7}, "doubts_on_the_cross_section": "An attractive centre often captures much faster through its hydrogen-like states.", "direct_multiphonon_cross_section_at_300_K_cm²": {"HSE06": 2.7e-19, "DD-r²SCAN": 2.8e-15, "HISS": 8.3e-18, "r²SCAN": 3.3e-18}, "its_range_among_the_hybrids_in_decades": 4.0, "in_HSE06": {"coupling_eV_per_u½Å": 0.11, "coupling_taken_at": "H_i(0)", "Sommerfeld_factor_at_300_K": 9.9, "coefficient_at_300_K_cm³_per_s": 5.2e-12, "cross_section_cm²": {"150 K": 1.3e-19, "450 K": 3e-18}, "its_activation_energy_near_300_K_eV": 0.12}}, "hole_capture": {"reaction": "H_i(0) + h⁺ → H_i(+1)", "centre": "neutral", "energy_released_eV": {"HSE06": 5.52, "DD-r²SCAN": 6.65, "HISS": 6.3, "r²SCAN": 4.54}, "barrier_on_the_curves_eV": {"HSE06": "not found, as the level stops moving", "DD-r²SCAN": "not found, as the level stops moving", "HISS": "not found, as the level stops moving"}, "Marcus's_barrier_eV": {"HSE06": 0.4, "DD-r²SCAN": 0.54, "HISS": 0.39, "r²SCAN": 0.18}, "emitted_light_eV": {"HSE06": 1.59, "DD-r²SCAN": 2.32, "HISS": 1.88, "r²SCAN": 0.99}, "its_width_at_0_K_eV": {"HSE06": 0.65, "DD-r²SCAN": 0.67, "HISS": 0.68, "r²SCAN": 0.62}, "doubts_on_the_cross_section": "In r²SCAN the curves cross close to the minimum at which the coupling was taken, where a coupling that is linear in the move vanishes, so the cross-section may be off tenfold or more, mostly by being too small.", "direct_multiphonon_cross_section_at_300_K_cm²": {"r²SCAN": 7.6e-20}, "in_HSE06": {"coupling_eV_per_u½Å": 0.0094, "coupling_taken_at": "H_i(0)", "Sommerfeld_factor_at_300_K": 1.0}}, "agreement_between_methods": {"the_level_lies": {"in the gap's upper half": "HSE06, DD-r²SCAN, HISS and r²SCAN"}, "the_electron's_capture_is": {"not inverted": "HSE06, DD-r²SCAN, HISS and r²SCAN"}, "the_hole's_capture_is": {"inverted": "HSE06, DD-r²SCAN, HISS and r²SCAN"}, "range_of_λ_among_the_hybrids_as_percent_of_its_mean": 17}, "atoms_in_HSE06": {"orbital_that_takes_the_carrier": "By Löwdin's projections at x = 0.5 and one k-point, which can make like atoms differ, it has 45% on H1 (mostly s), 24% on O1 (mostly p), 7% on O4 (mostly p), 7% on O3 (mostly p) and 7% on O2 (mostly p), and 1% on the half of the atoms that is furthest from the defect.", "bonds_and_near_distances_that_change_most_Å_from_+1_to_0": ["O1–H1 0.967 → 1.926", "Mg4–H1 2.659 → 1.867", "O1–Mg7 2.171 → 2.056", "O1–Mg6 2.170 → 2.056", "O5–Mg2 1.964 → 2.078", "O1–Mg5 2.170 → 2.056"], "columns": "atom | place at x = 0, in Å from the defect's middle | move to x = 1, in Å | moments at x = 0 and 1, in μB | Bader charges likewise", "nearest_atoms": ["H1 | 0.00 0.00 0.00 | -0.49 0.49 0.49 | 0.00 0.31 | 0.51 -0.24", "O1 | 0.56 -0.56 -0.56 | 0.06 -0.06 -0.06 | 0.00 0.12 | -1.48 -1.68", "Mg1 | -1.73 -0.61 -0.61 | 0.16 0.03 0.03 | 0.00 0.04 | 1.73 1.74", "Mg2 | 0.61 -0.61 1.73 | -0.03 0.03 -0.16 | 0.00 0.04 | 1.73 1.74", "Mg3 | 0.61 1.73 -0.61 | -0.03 -0.16 0.03 | 0.00 0.04 | 1.73 1.74", "O2 | -1.50 -0.56 1.50 | -0.11 -0.05 0.11 | 0.00 0.12 | -1.72 -1.68", "O3 | 0.56 1.50 1.50 | 0.05 0.11 0.11 | 0.00 0.12 | -1.72 -1.68", "O4 | -1.50 1.50 -0.56 | -0.11 0.11 -0.05 | 0.00 0.12 | -1.72 -1.68", "Mg4 | -1.53 1.54 1.53 | -0.04 0.04 0.04 | 0.00 0.04 | 1.74 1.74", "Mg5 | 0.55 -0.55 -2.73 | 0.02 -0.02 0.06 | 0.00 0.00 | 1.74 1.74", "Mg6 | 2.73 -0.55 -0.55 | -0.06 -0.02 -0.02 | 0.00 0.00 | 1.74 1.74", "Mg7 | 0.55 -2.73 -0.55 | 0.02 0.06 -0.02 | 0.00 0.00 | 1.74 1.74", "O5 | 0.56 -0.56 3.69 | -0.01 0.01 -0.04 | 0.00 0.00 | -1.74 -1.74"]}, "curves_in_HSE06": {"columns": "x | Q in u½Å | the cell's energy in eV above its own minimum, of H_i(+1) | of H_i(0). Brackets mark a point that the curve leaves out, as one charge's electrons are changing their state there or before it, and a dash one that wasn't obtained.", "points": ["-0.25 | -0.57 | 2.665 | (3.854)", "-0.20 | -0.45 | 1.449 | (2.637)", "-0.14 | -0.32 | 0.629 | (1.812)", "-0.10 | -0.22 | 0.273 | (1.451)", "0.00 | 0.00 | 0.000 | (1.152)", "0.12 | 0.29 | 0.263 | (1.276)", "0.25 | 0.57 | 0.806 | 1.233", "0.38 | 0.86 | 1.407 | 0.898", "0.50 | 1.14 | 1.966 | 0.568", "0.62 | 1.43 | 2.447 | 0.317", "0.75 | 1.71 | 2.850 | 0.144", "0.88 | 2.00 | 3.194 | 0.038", "1.00 | 2.28 | 3.511 | 0.000", "1.25 | 2.84 | 4.207 | 0.185", "1.43 | 3.26 | 4.966 | 0.657", "1.59 | 3.63 | 5.990 | 1.456", "1.74 | 3.98 | 7.388 | 2.664"]}, "host_crystal": {"primitive_cell_Å": ["2.1019 -2.1019 0.0000", "-2.1019 0.0000 -2.1019", "2.1019 2.1019 0.0000"], "supercell_matrix": [[1, 4, 5], [-1, -2, 3], [3, -2, -1]], "nearest_image_Å": 12.6, "means_over_directions_in_r²SCAN": {"optical_permittivity": 3.01, "static_permittivity": 9.8, "mean_longitudinal_optical_phonon_meV": 89}, "masses_of_one_band_and_valley_in_HSE06": {"electron": {"density_of_states": 0.36, "harmonic_mean": 0.36}, "hole": {"density_of_states": 2.3, "harmonic_mean": 0.86}}}, "notes_on_the_results": {"notes_with_values_in_HSE06_unless_they_name_another_method": ["H_i(0) is never the lowest charge (a negative U), by at least 0.68 eV: +1 and -1 are equal at 4.84 eV from the valence band's edge.", "In HSE06, DD-r²SCAN and HISS the level stops moving along the line before it reaches the valence band. An excited state, which an extended curve may follow, or other motions could still take it there, so this doesn't show that holes are captured slowly.", "In HSE06, DD-r²SCAN, HISS and r²SCAN an atom moves by over 0.6 Å, so one straight vibration describes the change only roughly."]}, "run_times": ["HSE06 relaxation and search for lower electronic states in our DFT code, 3 runs (161 atoms): 19 to 20 s each on one H100.", "HSE06 in our DFT code: both charges' relaxations, the points of both curves, and the searches for lower electronic states (161 atoms): 175 s on one H100.", "HSE06 relaxation of the perfect supercell, and band edges in the primitive cell, in our DFT code (160 atoms): 14 s on one H200.", "HSE06 electron–phonon couplings with the band edges in our DFT code (161 atoms): 74 s on one H100.", "DD-r²SCAN in our DFT code: both charges' relaxations, the points of both curves, and the searches for lower electronic states (161 atoms): 240 s on one H100.", "DD-r²SCAN relaxation of the perfect supercell, and band edges in the primitive cell, in our DFT code (160 atoms): 20 s on one H200.", "HISS in our DFT code: both charges' relaxations, the points of both curves, and the searches for lower electronic states (161 atoms): 231 s on one H100.", "HISS relaxation of the perfect supercell, and band edges in the primitive cell, in our DFT code (160 atoms): 35 s on one H200.", "r²SCAN in our DFT code: both charges' relaxations, the points of both curves, and the searches for lower electronic states (161 atoms): 792 s on 32 vCPUs (AMD EPYC 9755).", "r²SCAN relaxation of the perfect supercell, and band edges in the primitive cell, in our DFT code (160 atoms): 13 s on 32 vCPUs (AMD EPYC)."]}